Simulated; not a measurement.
{"formula": "V3Cr2Ru3", "space_group": "Immm", "property": "plasma frequency and Fermi velocity", "method": {"name": "r²SCAN", "program": "The DFT code and BoltzTraP2 26.3.1", "known_error": "In our tests on 28 metals, its plasma frequencies missed the measured ones by 13% in the median and were mostly too high, most of all in the magnets Fe and FeSn, at 1.7 and 2.6 times the measured."}, "notes": ["BoltzTraP2 interpolated the bands from 3105 irreducible k-points. The sums over the Fermi surface are at 300 K, without spin–orbit coupling. The plasma frequency is Drude's, unscreened. All electrons are taken to have one mean free path λ, which isn't calculated. Correlations that make electrons heavier are left out.", "These are the figures of the magnetic order that is given, and can change much with that order.", "The remaining notes are on the crystal's structure and ground state.", "r²SCAN puts the magnetic metals Cr, Fe and Co too low in energy beside many of their compounds, so one that has been made can seem unstable, most of all where that element is among its competing phases.", "A non-collinear magnetic order, of which none was calculated, may be lower.", "r²SCAN can give a metal moments that are too large, or that the real one lacks, and can choose the wrong order."], "values": {"plasma_frequency_eV": 3.82, "rms_fermi_velocity_1e5_m_per_s": 3.13, "resistivity_times_mean_free_path_1e-16_ohm_m2": 11.4, "lowest_plasma_frequency_eV": 1.86, "highest_plasma_frequency_eV": 4.54, "resistivity_times_mean_free_path_along_best_axis_1e-16_ohm_m2": 8.06, "resistivity_times_mean_free_path_along_worst_axis_1e-16_ohm_m2": 50.6}, "structure": {"cell": {"a": 2.971, "b": 4.214, "c": 16.983}, "sites": [["V", "2a", 0, 0, 0], ["V", "4j", 0.5, 0, 0.372], ["Cr", "4i", 0, 0, 0.2531], ["Ru", "2c", 0.5, 0.5, 0], ["Ru", "4j", 0.5, 0, 0.1212]], "relaxed_in": "r²SCAN", "starting_structure": "a calculated one from the Alexandria database"}, "ground_state": {"method": "r²SCAN", "program": "dft", "energy_above_hull_meV_per_atom": 53, "magnetic_order": "antiferromagnetic"}, "notes_on_the_results": {"notes": ["The plasma frequency is 4.54 eV along a, 4.44 along b and 1.86 along c, with a root mean square of 3.82. On their own k-mesh, these sums have 0.76 states per eV and atom at the Fermi level.", "The resistivity times λ is 8.06 × 10⁻¹⁶ Ω m² along b, 8.35 along a and 50.6 along c, with a harmonic mean of 11.4."]}, "run_times": {"this_property": ["r²SCAN single point with band energies, 21 runs (16 atoms, 432 k-points, spin-polarised): from 32 s (bands at 232 k-points) to 88 s (bands at 306 k-points) on 16 vCPUs, summing to 21 min.", "BoltzTraP2, band interpolation and Boltzmann transport, 5 runs (16 atoms, 44 bands): from 8 s (84 irreducible k-points) to 87 s (3,105 irreducible k-points) on 4 vCPUs (AMD EPYC), summing to 2.3 min.", "Together these used 5.7 vCPU-hours."]}}